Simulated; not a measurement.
{"defect": "a vacancy of O", "place": "2.1 Å from the electrode's outer plane at interface 1", "stack": "orthorhombic Hf₀.₅Zr₀.₅O₂ between W(001) electrodes with 6.0 more O per nm²", "series": ["A vacancy of O (3-fold in the interior), in a stack of orthorhombic Hf₀.₅Zr₀.₅O₂ between W(001) electrodes with 6.0 more O per nm², by its depth", "A vacancy of O at the interface, for orthorhombic Hf₀.₅Zr₀.₅O₂ between electrodes, by the electrode", "A vacancy of O (4-fold in the interior), in a stack of orthorhombic Hf₀.₅Zr₀.₅O₂ between W(001) electrodes with 6.0 more O per nm², by its depth"], "model": "The clean cell has 274 atoms and an area of 133 Å², with sides of 11.4 and 11.7 Å. It repeats the electrode and the oxide with no vacuum, so it's a shorted capacitor with two interfaces, whose outer planes of metal are 18.6 Å apart. The electrode is 6 atomic planes of bcc W(001). It's strained by +3.0% and −1.2% in the plane, to fit the oxide, which has r²SCAN's lattice. The oxide has 8 O atoms beyond its formula for each interface. Its interior is polarised across the layers, from interface 2 towards interface 1, and its planes of Hf and Zr alternate. From interface 1 to 2, its planes of 10 cations have 18, 20, 20, 20, 20, 20 and 18 O atoms before, between and after them. The learned potential PET-MAD annealed its faces from 2200 K, with springs that kept the electrode whole and the layers from mixing. r²SCAN took the lowest of 3 such stacks, tried 14 local disturbances on it (none of the last round lowered it by over 0.06 eV), and relaxed its atoms and period. It is one model, and a real interface has many structures. ", "method": "Plane-wave PAW DFT, with waves that fade out about a cutoff of 510 eV and end at 561, a shifted 2×2×1 k-mesh and 0.2 eV of Gaussian smearing, extrapolated to none. The meta-GGA r²SCAN relaxed all the atoms. The screened hybrid HSE06, the meta-GGA LAK and the GGA PBEsol are single points on its structures. Each functional's last run had a search for lower electronic states, and a free spin unless a note says otherwise. A hybrid gives the oxide the widest gap of these, and is the least suited to the metal. The learned potential PET-MAD relaxed 9 starts at this site. r²SCAN relaxed 3 of the resulting forms. Before r²SCAN's lowest form was chosen, another learned potential relaxed 64 distortions of the best so far, and r²SCAN relaxed 1 of the new forms that it gave. The lattice is the clean stack's. Every formation energy includes r²SCAN's step to a 4×4×1 mesh, which is −0.02 eV. The oxide's band edges are its bulk's in the same functional, lined up by the potential at its inner atoms. The cell is neutral, so any charge on the defect comes from the electrodes, whose Fermi level sets it. Every value is for this cell's 7.5 × 10¹³ defects per cm², with no correction to a lone defect. Inside the oxide that density favours smaller charges, lowers a positive defect's levels and raises a negative one's. No value has vibrations or temperature.", "known_errors": "Against 10 measured barriers for electrons, in stacks with stoichiometric interfaces, HSE06 was 1.34 eV off on average (42% of their size), mostly too low. That failed our check, as it did no better between like cases than predicting no change. Against 8 measured barriers for electrons, in stacks with oxidised interfaces, HSE06 was 0.80 eV off on average (25% of their size), mostly too low. That failed our check, as it did no better between like cases than predicting no change. A defect's shift of the barrier had the measured sign in 9 of 9 cases in HSE06, as a median over sites, though 7 of those medians were under 0.1 eV. No formation energy or size of a shift was checked. Where this model's barriers differ from a real gate's, a defect inside the oxide can take another charge there, and its energy differs by about its charge times that. In r²SCAN, doubling the cell's area (at one k-point) lowered the formation energies of charged defects inside the oxide by 0.07 to 0.21 eV in HfO₂ (four cases, averaging 3.5% of their mean size) and by 0.4 to 0.5 eV in SiO₂ (three, 23%). It moved two in amorphous Al₂O₃ by −0.1 and +0.7 eV, the second of which had rebuilt the small cell's glass, and two at an interface by up to 0.06 eV. A harder search, from other random starts, agreed within 0.02 eV in 22 of 23 sampled cases, and lowered one O vacancy in a glass by 1.4 eV (23%). Both used only PET-MAD. Further starts from another learned potential lowered 5 of 50 cases by over 0.1 eV, by a median of 0.4 eV (19%) and up to 4.8, and the method says whether this case had those. No search annealed, so a lower form can still be missed, above all in a glass.", "conventions": "A formation energy exchanges atoms with O₂ molecules. Edges and peaks count from the Fermi level, and the near atoms' places from the defect, with z rising through the oxide from interface 1 to 2. The barrier runs from the Fermi level to the oxide's conduction edge. The bands' shift fades towards a far electrode because the two are shorted. The barrier's shift follows that of the bands back to the nearer interface, and a positive one raises the electrode's effective work function. A peak is one in the density of Kohn–Sham states on the oxide's atoms near the defect, between −5 and +2.8 eV, and isn't a charge transition level. An orbital of both spins that lay wholly on those atoms would count as two states. The energy of moving this site's O atom elsewhere is the vacancy's formation energy plus that of the O in its new place, in a separate cell with r²SCAN's structure, so the two don't interact. A negative scavenging energy means that the electrode's interior would take it. An O that is added at the interface often takes another's site and pushes that one along it or into the oxide, so its energy depends on this model's structure.", "the_site_in_the_clean_stack_in_r²SCAN": [{"atom": "O83", "bonds_angstrom": ["Zr 2.04", "Zr 2.05", "W 2.13"], "bader_charge": -1.27}], "formation_energy_eV": {"HSE06": 4.41, "LAK": 4.74, "r²SCAN": 4.72, "PBEsol": 4.5}, "scavenging_energies_eV": {"between the electrode's inner atoms": {"HSE06": 4.69, "LAK": 5.04, "r²SCAN": 4.61, "PBEsol": 4.16}}, "moving_its_O_to_the_nearer_interface_eV": {"HSE06": 0.53, "LAK": 0.6, "r²SCAN": 0.54, "PBEsol": 0.35}, "electron_barrier_of_the_clean_interface_eV": {"HSE06": 1.6, "LAK": 1.27, "r²SCAN": 1.24, "PBEsol": 1.06}, "shift_of_that_barrier_eV": {"HSE06": -0.2, "LAK": -0.19, "r²SCAN": -0.17, "PBEsol": -0.14}, "agreement_of_the_functionals": {"formation_energy": "the same sign in all, with a spread of 0.33 eV, or 7% of its mean size", "shift_of_the_barrier": "the same sign in all, with a spread of 0.06 eV, or 34% of its mean size"}, "relaxed_structure": {"r²SCAN": {"bonds_angstrom": {"Zr94": {"O84": 2.02, "O262": 2.04, "O104": 2.05, "O114": 2.06, "O113": 2.15, "O100": 2.29}, "Zr95": {"O261": 2.05, "O85": 2.11, "O259": 2.13, "O108": 2.15, "O115": 2.15, "O103": 2.16, "O114": 2.49}, "W67": {"O265": 2.08, "O85": 2.11, "W53": 2.74, "W55": 2.78, "W62": 2.8, "W56": 2.81, "W77": 3.21, "W41": 3.22, "W71": 3.27, "W74": 3.4}}, "distances_across_the_vacancy_angstrom": {"Zr95–W67": {"now": 3.77, "clean": 3.23}, "Zr94–Zr95": {"now": 3.79, "clean": 3.59}, "Zr94–W67": {"now": 4.29, "clean": 3.86}}, "new_bonds_between_host_atoms_angstrom": {"Zr95–O114": 2.49}, "broken_bonds_angstrom": {"W74–O85": 3.39}, "largest_move_of_a_host_atom_angstrom": {"within 5 Å": 0.69, "beyond": 0.19}, "near_atoms_angstrom": {"O85": [0.84, 1.62, -0.13], "Zr94": [-1.29, -1.45, 1.0], "Zr95": [2.1, 0.23, 0.83], "O114": [0.23, -0.72, 2.17], "W67": [-0.11, 1.39, -1.99], "O261": [2.16, -1.38, -0.45], "O265": [-1.61, 1.97, -0.67], "O84": [-0.42, -2.66, -0.38], "O100": [-1.95, 0.55, 1.89], "O262": [-2.71, -1.24, -0.45], "W71": [-1.87, -1.36, -2.23], "O115": [1.5, 1.54, 2.41], "W77": [2.62, -0.29, -2.17], "Hf124": [-0.36, 1.17, 3.2], "O103": [2.56, -1.52, 2.01], "O106": [-0.72, 3.0, 1.89], "Zr91": [-2.59, 2.44, 1.09], "O259": [3.56, 0.89, -0.57], "W55": [0.33, -0.82, -3.61], "O113": [-0.94, -3.2, 2.19], "O104": [-3.05, -1.78, 1.99], "O108": [3.85, 0.68, 1.99], "W56": [-2.32, 0.84, -3.64], "W62": [2.12, 1.88, -3.61], "W74": [1.76, 4.22, -2.1], "W53": [-0.48, 3.57, -3.61], "W41": [-0.09, 1.35, -5.21]}}}, "electrons": {"HSE06": {"oxide_edges_nearest_the_defect_in_the_clean_stack_eV": {"valence": -3.96, "conduction": 1.6}, "those_edges_as_the_layer_of_defects_shifts_them_eV": {"valence": -4.11, "conduction": 1.46}, "peaks_that_it_adds_in_that_gap": "none found", "bader_electrons_gained_by_the_electrode": 0.94, "bader_charges": {"Zr94": 2.63, "Zr95": 2.64, "W67": 0.68}, "their_changes_from_the_clean_stack": {"Zr94": -0.07, "Zr95": 0.07, "W67": -0.37}, "spin_on_the_near_atoms_muB": 0.0, "shift_of_the_oxide's_bands_eV_by_distance_from_that_interface": {"4 Å": -0.15, "7 Å": -0.15, "10 Å": -0.13, "12 Å": -0.1, "15 Å": -0.08}}, "LAK": {"oxide_edges_nearest_the_defect_in_the_clean_stack_eV": {"valence": -3.3, "conduction": 1.28}, "those_edges_as_the_layer_of_defects_shifts_them_eV": {"valence": -3.44, "conduction": 1.13}, "peaks_that_it_adds_in_that_gap": "none found", "bader_electrons_gained_by_the_electrode": 0.92, "bader_charges": {"Zr94": 2.61, "Zr95": 2.63, "W67": 0.69}, "their_changes_from_the_clean_stack": {"Zr94": -0.08, "Zr95": 0.06, "W67": -0.37}, "spin_on_the_near_atoms_muB": 0.49, "shift_of_the_oxide's_bands_eV_by_distance_from_that_interface": {"4 Å": -0.14, "7 Å": -0.15, "10 Å": -0.13, "12 Å": -0.1, "15 Å": -0.08}}, "r²SCAN": {"oxide_edges_nearest_the_defect_in_the_clean_stack_eV": {"valence": -3.2, "conduction": 1.25}, "those_edges_as_the_layer_of_defects_shifts_them_eV": {"valence": -3.33, "conduction": 1.12}, "peaks_that_it_adds_in_that_gap": "none found", "bader_electrons_gained_by_the_electrode": 0.9, "bader_charges": {"Zr94": 2.58, "Zr95": 2.59, "W67": 0.68}, "their_changes_from_the_clean_stack": {"Zr94": -0.07, "Zr95": 0.06, "W67": -0.35}, "spin_on_the_near_atoms_muB": 0.0, "shift_of_the_oxide's_bands_eV_by_distance_from_that_interface": {"4 Å": -0.12, "7 Å": -0.14, "10 Å": -0.12, "12 Å": -0.09, "15 Å": -0.08}}, "PBEsol": {"oxide_edges_nearest_the_defect_in_the_clean_stack_eV": {"valence": -2.81, "conduction": 1.07}, "those_edges_as_the_layer_of_defects_shifts_them_eV": {"valence": -2.91, "conduction": 0.96}, "peaks_that_it_adds_in_that_gap": "none found", "bader_electrons_gained_by_the_electrode": 0.84, "bader_charges": {"Zr94": 2.46, "Zr95": 2.48, "W67": 0.68}, "their_changes_from_the_clean_stack": {"Zr94": -0.07, "Zr95": 0.06, "W67": -0.32}, "spin_on_the_near_atoms_muB": 0.0, "shift_of_the_oxide's_bands_eV_by_distance_from_that_interface": {"4 Å": -0.1, "7 Å": -0.11, "10 Å": -0.1, "12 Å": -0.08, "15 Å": -0.06}}}, "run_times": ["search of the defect's forms with the learned potential PET-MAD, 3 runs (273 to 275 atoms): 183 to 685 s each on 16 vCPUs (AMD EPYC).", "relaxation with r²SCAN, 18 runs (273 to 275 atoms): 97 to 899 s each on 32 vCPUs (AMD EPYC, Intel Xeon).", "single point with r²SCAN, 8 runs (273 to 275 atoms): 347 to 1,946 s each on 32 vCPUs (AMD EPYC).", "relaxations with a learned potential, and not DFT, 3 runs (273 to 275 atoms): 10 to 16 s each on one shared H100.", "single point with HSE06, 3 runs (273 to 275 atoms): 275 to 339 s each on one H200.", "single point with LAK, 4 runs (273 to 275 atoms): 2,648 to 5,989 s each on 32 vCPUs (AMD EPYC).", "single point with PBEsol, 4 runs (273 to 275 atoms): 509 to 1,575 s each on 32 vCPUs (AMD EPYC, Intel Xeon).", "survey of an interstitial's places with the learned potential PET-MAD, 2 runs (275 atoms): 231 to 236 s each on 16 vCPUs (AMD EPYC).", "single point with HSE06 (275 atoms): 549 s on one H100."]}